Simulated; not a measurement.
{"formula": "SnIrO4", "space_group": "Cmmm", "property": "electric field gradients and quadrupole couplings", "method": {"name": "r²SCAN", "program": "dft", "known_error": "These runs use the DFT code's usual PAW data, as the ground state did."}, "notes": ["The gradients are for atoms at rest. Vzz is the tensor's principal value of largest size. A coupling is the size of eQVzz/h, for the isotope's tabulated quadrupole moment Q (Stone, IAEA, INDC(NDS)-0833, 2021). A site's number counts its element's sites in the structure's order.", "Spin–orbit coupling is left out, which can move the gradients at and beside Sn and Ir. In our tests it moved some heavy elements' by next to nothing, and Bi's in Bi₂Se₃ by over half.", "The gradients are those of the magnetic state, whose order, uneven filling of the orbitals or slight distortion can give a site a gradient or an asymmetry that the structure's symmetry forbids. Where it makes a site's atoms differ, the largest is given. An NQR line leaves out the hyperfine field of that order, which would split it.", "The gradient at Ir depends on how its open d shell is filled, which spin–orbit coupling, left out here, can change. In our tests on four salts of Fe with nearly degenerate d orbitals, the splittings were mostly 1.6 to 3 times too large.", "The remaining notes are on the crystal's structure and ground state.", "Without a U, r²SCAN can turn an insulating oxide or halide with moments into a metal.", "The magnetic orders were compared without spin–orbit coupling, which is strong on Ir, and can change which is lowest.", "r²SCAN can give a metal moments that are too large, or that the real one lacks, and can choose the wrong order."], "caution": "Some of these results are doubtful; see the notes after them.", "structure": {"cell": {"a": 6.565, "b": 6.562, "c": 3.196}, "sites": [["Sn", "2a", 0, 0, 0], ["Ir", "2c", 0.5, 0, 0.5], ["O", "4g", 0.3161, 0, 0], ["O", "4j", 0, 0.1966, 0.5]], "relaxed_in": "r²SCAN", "starting_structure": "a calculated one from the Open Quantum Materials Database"}, "values": {"sites": {"Sn": {"Vzz_1e21_V_per_m2": -5.89, "asymmetry": 0.55}, "Ir": {"Vzz_1e21_V_per_m2": -15.1, "asymmetry": 0.13, "Vzz_axis": "along c", "isotope": "191Ir", "quadrupole_coupling_size_MHz": 298, "highest_NQR_line_MHz": 149}, "O1": {"Vzz_1e21_V_per_m2": -9.17, "asymmetry": 0.13, "isotope": "17O", "quadrupole_coupling_size_MHz": 5.68, "highest_NQR_line_MHz": 1.7}, "O2": {"Vzz_1e21_V_per_m2": -11.0, "asymmetry": 0.42, "isotope": "17O", "quadrupole_coupling_size_MHz": 6.81, "highest_NQR_line_MHz": 1.98}}}, "ground_state": {"method": "r²SCAN", "program": "dft", "energy_above_hull_meV_per_atom": 94, "magnetic_order": "antiferromagnetic"}, "notes_on_the_results": {"notes": ["By Löwdin's projections in the DFT code, Ir's d orbitals hold 6.99 electrons, and dxy + dx²−y² − (dxz + dyz)/2 − dz² is +0.04, with z along the axis of Vzz. These counts move charge from anions to cations, so they compare only between sites with like neighbours, and to about 0.03 electron. A positive imbalance makes Vzz more positive, but uneven p orbitals, which aren't counted, often outweigh it.", "The gradient at Ir is less sure than the known error says.", "At Sn, O1 and O2, a coarser mesh of k-points may change the gradient by up to a quarter, or by 0.04 × 10²¹ V/m² where it is small."]}, "run_times": {"this_property": ["r²SCAN single point with electric field gradients (12 atoms, 1,300 k-points, spin-polarised): 52 s on 16 vCPUs (Intel Xeon).", "r²SCAN single point with electric field gradients on a coarser k-mesh as a check (12 atoms, 640 k-points, spin-polarised): 1.9 min on 4 vCPUs (Intel Xeon).", "r²SCAN single point (12 atoms, 640 k-points, spin-polarised): 23 s on 16 vCPUs (AMD EPYC).", "Together these used 27 vCPU-minutes."]}}